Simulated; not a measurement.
{"formula": "Ge", "space_group": "Fd-3m", "property": "the elastic constants, and the bulk, shear and Young's moduli, in a hybrid", "method": {"name": "small strains in a hybrid, starting from the crystal as relaxed in r²SCANh", "program": "dft", "run_in": "r²SCANh", "as_run": ["The DFT code strained the relaxed crystal in r²SCANh. Its stresses are corrected for a coarse k-mesh by runs of r²SCAN."], "in_general": "The crystal is strained slightly along each independent direction, in the hybrid that relaxed it and its own magnetic order. Each cell's atoms are relaxed on a coarse k-mesh, and r²SCAN's change of stress on a fine one corrects for that, except in a magnetic or correlated insulator, or where a strain nearly closes r²SCAN's gap. The moduli are Hill's means at 0 K. The DFT code relaxes the crystal and each strained cell's atoms, and gives the stresses. Our own scripts combine them and fit the constants."}, "notes": ["The DFT code strained the relaxed crystal in r²SCANh. Its stresses are corrected for a coarse k-mesh by runs of r²SCAN."], "structure": {"origin_choice": 2, "cell": {"a": 5.658}, "sites": [["Ge", "8a", 0.125, 0.125, 0.125]], "relaxed_in": "r²SCANh", "starting_structure": "a measured one from the Crystallography Open Database"}, "values": {"bulk_modulus_in_GPa": 75, "shear_modulus_in_GPa": 58, "Young's_modulus_in_GPa": 139}, "notes_on_the_results": {"notes": ["Elastic constants in GPa (atoms relaxed under strains of about 1%): C₁₁ = 132, C₁₂ = 46.2, C₄₄ = 71.1.", "A polycrystal, by Hill's mean: bulk modulus 74.8 GPa, shear modulus 58.1 GPa, Young's modulus 139 GPa, Poisson's ratio 0.19.", "Held at the hybrid's lattice and not its own, and with its atoms relaxed, r²SCAN gives a bulk modulus of 74.1 GPa and a shear modulus of 55.8 GPa."]}, "run_times": {"this_calculation": ["r²SCAN relaxation in a fixed cell for the elastic constants (2 atoms, 20×20×20 k-mesh, 1 step): 6 s on 4 vCPUs (AMD EPYC).", "r²SCAN relaxation in a fixed cell for the elastic constants, 2 runs (2 atoms, 20×20×20 k-mesh): 8 s (2 steps) and 10 s (3 steps) on 16 vCPUs (AMD EPYC).", "r²SCANh relaxation in a fixed cell for the elastic constants, 2 runs (2 atoms, 6×6×6 k-mesh, 2 steps): 32 to 41 s each on 16 vCPUs (AMD EPYC).", "r²SCAN single point for the elastic constants, 4 runs (2 atoms): from 2 s (6×6×6 k-mesh) to 21 s (20×20×20 k-mesh) on 4 vCPUs, summing to 43 s.", "Together these used 28 vCPU-minutes."]}}